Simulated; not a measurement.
{"title": "A matched pair for the selective deposition of Ru: Ru(C₆H₆)(chd), with AcOH as the inhibitor, on Ru(0001) and on SiOCH", "precursor": "Ru(C₆H₆)(chd) [(benzene)(1,3-cyclohexadiene)ruthenium]", "inhibitor": "AcOH [acetic acid]", "co-reactant": "H₂ [hydrogen]", "series": ["Selective deposition: each precursor, after AcOH [acetic acid], on two surfaces. The first is bare Ru(0001), and the second is methylated amorphous SiO₂ (a model of SiOCH), with 2.8 Si–CH₃ and 1.4 OH per nm²", "Selective deposition: Ru(C₆H₆)(chd) [(benzene)(1,3-cyclohexadiene)ruthenium], after each inhibitor, on two surfaces. The first is bare Ru(0001), and the second is methylated amorphous SiO₂ (a model of SiOCH), with 2.8 Si–CH₃ and 1.4 OH per nm²"], "method": "Plane-wave PAW DFT, on periodic slabs. Learned potentials quenched any glass and proposed the poses and paths, and r²SCAN+rVV10 refined the lowest, so it gives the structures, bond lengths and charges. The other functionals' energies are single points on those structures, with hybrids only where the slab has a gap. A lower pose or path may exist, and only a few sorts of first reaction were searched. On a layer those were up to three sorts at what is left of the surface, and one attack on the inhibitor.", "known_errors": "Such calculations failed our test of whether they predict a measured selectivity. A kinetic rule, which we fixed beforehand, turned their energies into a call of growth on one surface, on the other, or with no selectivity. It was right for 22 of 50 published cases (44%), where always saying “no selectivity” is right for 25. Of the 25 selective cases it got 6 and had 3 backwards, and it called 9 of the other 25 selective. Where all the functionals agreed it was right for 19 of 38. On 24 further cases it got 11, as does that same guess. This tests the slabs, the energies and that rule together, and says nothing of any one energy's accuracy. The simpler comparisons of rates that are given here weren't tested themselves, and neither they nor the methods' agreement should be read as a forecast of whether or where a film grows. Each surface is one small, ideal patch, which is taken to stay as it is. A rate is that of the most reactive site that was found, however scarce, so a face with few such sites can seem as reactive as one with many. Steps, grain boundaries, dirt, later reactions, the precursor's decomposition in the gas and the growth of nuclei are left out, so a ratio of first steps' rates isn't a film's selectivity. This method's transition states missed our check against measurements: r²SCAN+rVV10 put 18 of 19, mostly of small molecules on silicon and metals, lower against the gas than experiments do, and was off by 0.38 eV on average (76% of their mean size, or 3.7 decades in a rate at 250 °C), and rev-vdW-DF2 by 0.30 eV (59%). A second check judged r²SCAN+rVV10's mean errors by pass marks that we fixed beforehand. Its measurements are mostly of small molecules, and its desorptions mostly of weakly bound ones, near 200 K. The 55 free-energy barriers to desorption from metals were 22% off, mostly too high, which passes, but is no better than guessing one value for all (rev-vdW-DF2 was 30% off, mostly too low, and misses). Without Au and Ag r²SCAN+rVV10's error is 32%, which would miss. The 31 on bare oxides and graphite were 18% off, which passes (rev-vdW-DF2 was 29% off, and misses). The 20 prefactors of desorption were 1.5 decades off, mostly too high, which only just passes, but is no better than guessing one value for all. The 16 free-energy barriers to a first reaction on metals were 26% off, mostly too low, which misses (rev-vdW-DF2 was 26% off, mostly too low, and misses). The 14 free-energy barriers to a layer's decomposition on metals were 51% off, mostly too high, which misses, and is no better than guessing one value for all (rev-vdW-DF2 was 50% off, and misses). The worst was four times too high, in a perfect layer that left its fragments no free site, and 3 more layers gave no value. The 10 chances that a precursor reacts at a collision were 4.2 decades off, too high in 8, which misses, and is no better than guessing one value for all (rev-vdW-DF2 was 4.0 decades off, too high in 8, and misses). About half of those references are our estimates from the dose that saturates a face, whereas the calculation is for its best site. The 12 chances that H₂ or CH₄ reacts at a collision with a metal were 1.6 decades off, too high in 12, which passes (rev-vdW-DF2 was 1.0 decades off, too high in 10, and passes). The 43 full layers' densities were 27% off, which misses. On metals the outcome was right for 42 of 43 molecules that react on heating, and 18 of 27 that leave whole, which misses. Another 5 of its slowest cases hadn't ended. No rate was checked for a precursor of Mo, Ru or Hf, on a native oxide, or for any precursor on a layer. The SiOCH slab may not be in its lowest form. ", "definitions": "Energies are electronic ones, in eV, with no zero-point term. A binding energy, a top and a reaction energy count from the surface and the molecule apart, and are negative where they lie lower. A reaction's top is its highest saddle, or what stands in for one, and its products may lie higher still. Its barrier is that top above the whole molecule's bound state, as it's given. No barrier was searched between that state and the gas or a path's start, so the desorption barrier is taken as the binding's size. A reaction's values are those of the site where its path was followed, and its product may lie lower at another. A table of the fastest reaction's rates takes each method's own fastest at each temperature. But on a layer each reaction's way in from the gas was followed too, and gives the top where it's the harder step. A layer's loss counts from the intact layer, with any co-reactant apart. It's that of one of the better-held molecules, so a weaker one may go sooner, and the last ones later. A method that has no value for it is given r²SCAN+rVV10's in the fates. Those and the uptakes are a freshly dosed layer's, before any co-reactant. A star marks what is bound to the surface, and ·H a molecule or ligand that has taken up a hydrogen.", "rates": {"about": "Rates are by transition-state theory, from each named method's energies on r²SCAN+rVV10's structures, with a value for each temperature. The spread is the range of the methods' logarithms. rev-vdW-DF2 and optB88-vdW are close kin, so their agreement shows little. Gases are ideal, with their translation, rigid rotation, symmetry number and spin. Calculated vibrations are r²SCAN+rVV10's harmonic ones, of the whole molecule and of the surface's light atoms that it engages. A small imaginary one counts as real, and any under 50 cm⁻¹ is raised to that. Estimated vibrations come from a rule of ours, which turns a gas's rigid motions into soft vibrations and is fitted to calculated ones, so their prefactors are only typical ones. On 919 calculated states, most of them outside that fit, it misses the free energy's thermal part by 12% on average (about 13-fold in a rate at 280 °C), and by far more with bulky ligands, so it's shifted to match a like calculated state where there is one. For a bulky precursor that is bonded or reacting on an insulator's layer, that shift instead comes from fits of ours to how tightly its structure is held, made on about 4,000 calculated states. With each face left out in turn, they miss those states' thermal part by 5% on average (about threefold in a rate at 250 °C). They're less sure in the most crowded states, and at a top that is no saddle. On a conductor's layer the same fits are used, and are less sure, since they were made on insulators. They're corrected there by half of their mean miss on the clean face, for that precursor or else for others. Every site is taken to cover 0.2 nm², to match the calculated one, to ignore its neighbours and to trap each molecule that strikes it while it's empty. Desorption follows from that by detailed balance. “At once” marks a constant over kT/h, about 10¹³ s⁻¹, where this theory fails and no spread is given. A reaction's rate is how fast an unreacted site is converted for good, if that were its only reaction. A product can fall back until its by-product leaves, or until a further step uses it up, which is assumed to take a second. Only the time that a site spends unreacted is counted, so a rate can exceed that step's. A layer's group that leaves as a molecule counts as lost only once it's in the gas. An H atom that splits off an arriving molecule on a metal is assumed not to return. The rate includes the wait for a molecule, so it can't exceed the collisions, and methods that all reach that limit may still differ on the barrier. Tunnelling, other conformers and a weakly bound molecule's free gliding are left out, so the spread isn't the whole error. These are single steps on an ideal face, and not rates of growth.", "celsius": [150, 250, 350], "pressures_Pa": {"precursor": 10, "inhibitor": 100, "co-reactant": 100}}, "surfaces": {"Ru(0001)": {"is": "bare Ru(0001)", "work_function_eV": {"r²SCAN+rVV10": 5.15}}, "SiOCH": {"is": "methylated amorphous SiO₂ (a model of SiOCH), with 2.8 Si–CH₃ and 1.4 OH per nm²", "note": "This is one patch of 1.5 nm² of one glass, whose sites differ from each other and from other patches'. It has strained small rings, and hollows about 5 Å deep. Its methyls are all on top, where a real low-k film also has them inside, and often pores.", "slab's_band_edges_from_the_vacuum_eV": {"r²SCAN+rVV10": {"highest_filled": -7.73, "lowest_empty": -1.43}, "HSE06-D3(BJ)": {"highest_filled": -8.57, "lowest_empty": -1.24}}}}, "precursor_on_the_clean_surfaces": {"Ru(0001)": {"cell": "1.01 nm², 64 atoms before the gas, 3×3 k-points and 510 eV", "doubts": ["Some of these results are doubtful; see the notes after them."], "whole_molecule": {"shortest_distances_Å": {"its Ru to the face's Ru": 2.24, "its C to the face's Ru": 2.18}, "its_most_stretched_bond": "Ru–C, by 113%", "bader_charge_of_the_bound_molecule_e": -0.78, "binding_energy_eV": {"r²SCAN+rVV10": -4.02, "rev-vdW-DF2": -3.43, "optB88-vdW": -3.23, "spread": "0.79 eV (20%)"}, "vibrations": "calculated", "desorption": {"log10_prefactor_per_second_at_250_C": 19.8, "log10_rate_constant_per_second": {"r²SCAN+rVV10": [-29.0, -19.7, -13.3], "rev-vdW-DF2": [-21.9, -8.5], "optB88-vdW": [-19.6, -12.0, -6.9]}}}, "fastest_reaction_by_r²SCAN+rVV10_at_250_C": {"equation": "Ru(C₆H₆)(chd) → C₁₂H₁₃Ru* + H*, by C–H scission", "doubts": ["Its top is the highest structure on the lowest way through all that DFT's search calculated, and may be no true saddle.", "Some of these results are doubtful; see the notes after them."], "sort": "scission of one of its C–H bonds", "lengths_at_its_top_Å": {"C–H, parting": 1.62}, "bader_charge_of_the_gas's_atoms_at_its_end_e": -1.18, "reaction_energy_eV": {"r²SCAN+rVV10": -4.11, "rev-vdW-DF2": -3.49, "optB88-vdW": -3.22, "spread": "0.89 eV (22%)"}, "vibrations": "calculated", "log10_prefactor_per_second_at_250_C": 13.5, "notes_on_the_results": {"doubts": ["An approximate top stands in for its transition state, so its rate is rough. By r²SCAN+rVV10 at 250 °C its H could return within a second, so its rate holds only if that H is carried off.", "On its path the molecule comes near its periodic image, so the values include that contact."]}}, "other_reactions": [{"equation": "Ru(C₆H₆)(chd) → Ru(chd)* + C₆H₆*", "doubts": ["Some of these results are doubtful; see the notes after them."], "r²SCAN+rVV10": {"reaction_energy_eV": -4.12}, "notes_on_the_results": {"doubts": ["At 250 °C its product mostly falls back.", "One of its bonds parts where no saddle was located, so its saddle is that of another stage.", "On its path the molecule comes near its periodic image, so the values include that contact."]}}], "notes_on_the_results": {"doubts": ["The bound molecule comes within 2.1 Å of its periodic image, so its energy includes that contact.", "The bound molecule has a bond far longer than in the gas (Ru–C, by 113%), so it's only loosely called whole. Its binding, and the barriers that count from it, are those of a molecule that has already opened or partly come apart."]}}}, "inhibitor_on_the_clean_surfaces": {"Ru(0001)": {"cell": "1.01 nm², 64 atoms before the gas, 3×3 k-points and 540 eV", "whole_molecule": {"shortest_distances_Å": {"its O to the face's Ru": 2.15}, "its_most_stretched_bond": "O–H, by 4%", "bader_charge_of_the_bound_molecule_e": -0.04, "binding_energy_eV": {"r²SCAN+rVV10": -1.11, "rev-vdW-DF2": -0.92, "optB88-vdW": -0.95, "spread": "0.19 eV (17%)"}, "vibrations": "calculated", "desorption": {"log10_prefactor_per_second_at_250_C": 16.7, "log10_rate_constant_per_second": {"r²SCAN+rVV10": [4.2, 6.6, 8.2], "rev-vdW-DF2": [6.4, 8.4, 9.7], "optB88-vdW": [6.1, 8.1]}}}, "fastest_reaction_by_r²SCAN+rVV10_at_250_C": {"equation": "AcOH → OAc* + H*, by O–H scission", "doubts": ["Some of these results are doubtful; see the notes after them."], "sort": "scission of its O–H bond", "lengths_at_its_top_Å": {"O–H, parting": 1.25}, "bader_charge_of_the_gas's_atoms_at_its_end_e": -0.89, "vibrations": "calculated and estimated", "log10_prefactor_per_second_at_250_C": 12.8, "notes_on_the_results": {"doubts": ["Its reaction energy is that of a lower form of the product, to which no way was calculated."]}}, "other_reactions": [{"equation": "AcOH → C₂H₃O₂* + H*, by C–H scission", "doubts": ["Some of these results are doubtful; see the notes after them."], "notes_on_the_results": {"doubts": ["Its reaction energy is that of a lower form of the product, to which no way was calculated."]}}]}, "SiOCH": {"cell": "1.45 nm², 109 atoms before the gas, 1×1 k-points and 540 eV", "doubts": ["Some of these results are doubtful; see the notes after them."], "whole_molecule": {"shortest_distances_Å": {"its O to the face's H": 1.76, "its H to the face's O": 1.98}, "bader_charge_of_the_bound_molecule_e": 0.01, "binding_energy_eV": {"r²SCAN+rVV10": -0.85, "rev-vdW-DF2": -0.79, "optB88-vdW": -0.95, "HSE06-D3(BJ)": -0.86, "ωB97M-V": -0.85, "spread": "0.16 eV (19%)"}, "vibrations": "calculated", "desorption": {"log10_prefactor_per_second_at_250_C": 17.1, "log10_rate_constant_per_second": {"r²SCAN+rVV10": [8.2, 9.9, 11.1], "rev-vdW-DF2": [8.9, 10.5, 11.5], "optB88-vdW": [7.0, 8.9, 10.2], "HSE06-D3(BJ)": [8.1, 9.9, 11.0], "ωB97M-V": [8.2, 9.9, 11.1], "spread": [1.9, 1.6, 1.3]}}}, "fastest_reaction_by_r²SCAN+rVV10_at_250_C": {"equation": "OH* + AcOH → OAc* + H₂O", "sort": "condensation of its O–H with the face's O–H group", "lengths_at_its_top_Å": {"O–H, parting": 1.18, "Si–O, parting": 1.8, "H–O, forming": 1.21, "Si–O, forming": 1.83}, "reaction_energy_with_the_by_product_in_the_gas_eV": {"r²SCAN+rVV10": 0.08, "rev-vdW-DF2": 0.09, "optB88-vdW": 0.02, "HSE06-D3(BJ)": 0.06, "ωB97M-V": 0.04, "spread": "0.07 eV"}, "desorption_barrier_of_the_by_product_eV": {"r²SCAN+rVV10": 0.4, "rev-vdW-DF2": 0.36, "optB88-vdW": 0.4, "HSE06-D3(BJ)": 0.39, "ωB97M-V": 0.37, "spread": "0.04 eV (10%)"}, "vibrations": "calculated", "log10_prefactor_per_second_at_250_C": 11.6}, "other_reactions": [{"equation": "AcOH → OAc* + H*, by O–H scission, opening one of the face's Si–O bonds", "notes_on_the_results": {"doubts": ["At 250 °C its product mostly falls back."]}}], "notes_on_the_results": {"doubts": ["The search for poses also met a reacted state (AcOH → C₂H₄O₂(CH₃)*, with what it took from the face in brackets) at about -1.0 eV in r²SCAN+rVV10, below the bound molecule and every product on the surface that is given. No path to it is given, so the molecule may be held more firmly than these values and rates suggest."]}}}, "inhibitor_layers": {"Ru(0001)": {"form": "a layer of C₂H₃O₂ from AcOH, held by O–Ru bonds (AcOH → C₂H₃O₂* + ½ H₂)", "molecules_in_the_cell": 12, "molecules_per_nm2": 7.6, "height_Å": 4.6, "bonds_to_the_face": {"O–Ru": {"for_each_molecule": 2.0, "mean_Å": 2.08}}, "share_of_the_face_hidden_from_above": 0.99, "widest_opening_from_above_Å": 0.4, "widest_opening_with_one_missing_Å": 2.1, "energy_of_adding_the_first_eV": {"r²SCAN+rVV10": -1.55, "rev-vdW-DF2": -1.35, "optB88-vdW": -1.44, "spread": "0.20 eV (13%)"}, "loss_by_heat": {"equation": "C₂H₃O₂* → C₂H₃O* + O*", "doubts": ["An acid's layer on a metal may also decompose by C–H scission, which wasn't searched, and so may go far sooner than this.", "Some of these results are doubtful; see the notes after them."], "reaction_energy_eV": {"r²SCAN+rVV10": 2.07, "rev-vdW-DF2": 2.01, "optB88-vdW": 2.04, "spread": "0.06 eV (3%)"}, "vibrations": "calculated and estimated", "log10_rate_of_crossing_its_top_per_molecule_per_second": {"r²SCAN+rVV10": [-19.1, -12.9, -8.7], "rev-vdW-DF2": [-18.3, -12.3, -8.2], "optB88-vdW": [-19.3, -13.0, -8.8], "spread": [1.0, 0.7, 0.6]}, "notes_on_the_results": {"doubts": ["By r²SCAN+rVV10 at 250 °C its product mostly falls back, so its rate of crossing is an upper limit on its decomposing by this path.", "In C₂H₃O₂* → C₂H₃O* + O* nothing was followed to the gas. Its products lie where the path ended, which may be far above their lowest places. So the molecule may decompose nearly as fast as it crosses that top."]}}, "loss_by_H₂": {"equation": "C₂H₃O₂* + H₂ → AcOH + H*", "doubts": ["Some of these results are doubtful; see the notes after them."], "reaction_energy_with_the_by_product_in_the_gas_eV": {"r²SCAN+rVV10": 1.78, "rev-vdW-DF2": 1.55, "optB88-vdW": 1.76, "spread": "0.23 eV (13%)"}, "vibrations": "calculated", "notes_on_the_results": {"doubts": ["This is of H₂'s binding. The face has rearranged under the bound molecule, in that 1 of its Ru–O bonds parted. The binding includes that, and no barrier to it was searched for."]}}}, "SiOCH": {"form": "a layer of C₂H₃O₂ from AcOH, held by O–Si bonds, in place of some of the face's OH (AcOH + OH* → C₂H₃O₂* + H₂O)", "doubts": ["Some of these results are doubtful; see the notes after them."], "molecules_in_the_cell": 1, "molecules_per_nm2": 0.7, "height_Å": 2.2, "bonds_to_the_face": {"O–Si": {"for_each_molecule": 1.0, "mean_Å": 1.66}}, "share_of_the_face_hidden_from_above": 0.12, "widest_opening_from_above_Å": 12.2, "face's_protons_left_in_the_cell": {"O–H": 1}, "energy_of_adding_the_first_eV": {"r²SCAN+rVV10": 0.01, "rev-vdW-DF2": 0.06, "optB88-vdW": -0.03, "HSE06-D3(BJ)": 0.01, "ωB97M-V": -0.04, "spread": "0.10 eV"}, "loss_by_H₂": {"equation": "C₂H₃O₂* + H₂ → AcOH + H*", "reaction_energy_with_the_by_product_in_the_gas_eV": {"r²SCAN+rVV10": 1.08, "rev-vdW-DF2": 0.92, "optB88-vdW": 1.07, "HSE06-D3(BJ)": 0.93, "ωB97M-V": 1.06, "spread": "0.16 eV (15%)"}, "vibrations": "calculated"}, "notes_on_the_results": {"doubts": ["The layer that we call full hides 12% of the face, not counting the face's own groups, and has an opening 12.2 Å wide. Molecules in another form might fill that."]}}}, "precursor_on_a_full_layer": {"Ru(0001)": {"cell": "1.57 nm², with 184 atoms in the slab and its layer, 2×2 k-points and a cutoff of 540 eV", "whole_molecule": {"shortest_distances_Å": {"its C to an inhibitor's H": 2.93}, "height_of_its_Ru_above_the_undisturbed_layer's_highest_heavy_atom_Å": 4.8, "bader_charge_of_the_bound_molecule_e": 0.02, "binding_energy_eV": {"r²SCAN+rVV10": -0.43, "rev-vdW-DF2": -0.35, "optB88-vdW": -0.53, "spread": "0.18 eV (42%)"}, "vibrations": "estimated", "desorption": {"log10_rate_constant_per_second": {"r²SCAN+rVV10": ["at once", "at once", "at once"], "rev-vdW-DF2": ["at once", "at once", "at once"], "optB88-vdW": ["at once", "at once", "at once"]}}}}, "SiOCH": {"cell": "1.45 nm², with 114 atoms in the slab and its layer, 1×1 k-points and a cutoff of 540 eV", "doubts": ["Some of these results are doubtful; see the notes after them."], "not_searched": ["The clean face's reaction Ru(C₆H₆)(chd) → Ru(C₆H₆)* + chd, with further changes of bonds wasn't searched here.", "The clean face's reaction O–H* + Ru(C₆H₆)(chd) → O–Ru(chd)(C₆H₆·H)* wasn't searched here."], "whole_molecule": {"shortest_distances_Å": {"its H to the face's Si": 3.0}, "height_of_its_Ru_above_the_undisturbed_layer's_highest_heavy_atom_Å": 1.1, "bader_charge_of_the_bound_molecule_e": 0.01, "binding_energy_eV": {"r²SCAN+rVV10": -0.6, "rev-vdW-DF2": -0.54, "optB88-vdW": -0.79, "HSE06-D3(BJ)": -0.7, "ωB97M-V": -0.68, "spread": "0.25 eV (42%)"}, "vibrations": "estimated", "desorption": {"log10_rate_constant_per_second": {"r²SCAN+rVV10": [12.0, "at once", "at once"], "rev-vdW-DF2": [12.8, "at once", "at once"], "optB88-vdW": [9.8, 11.4, 12.4], "HSE06-D3(BJ)": [10.9, 12.2, "at once"], "ωB97M-V": [11.1, 12.4, "at once"], "spread": [3.0, null, null]}}}, "notes_on_the_results": {"doubts": ["D3's coefficients for Ru switch near these structures, by a step of about 0.09 eV for each such atom, so HSE06-D3(BJ)'s values are less sure."]}}}, "precursor_on_a_layer_with_one_molecule_missing": {"Ru(0001)": {"cell": "1.57 nm², with 177 atoms in the slab and its layer, 2×2 k-points and a cutoff of 540 eV", "whole_molecule": {"shortest_distances_Å": {"its C to an inhibitor's H": 2.62}, "height_of_its_Ru_above_the_undisturbed_layer's_highest_heavy_atom_Å": 3.6, "bader_charge_of_the_bound_molecule_e": 0.01, "binding_energy_eV": {"r²SCAN+rVV10": -0.54, "rev-vdW-DF2": -0.45, "optB88-vdW": -0.67, "spread": "0.22 eV (41%)"}, "vibrations": "estimated", "desorption": {"log10_rate_constant_per_second": {"r²SCAN+rVV10": [12.9, "at once", "at once"], "rev-vdW-DF2": ["at once", "at once", "at once"], "optB88-vdW": [11.3, 12.6, "at once"]}}}, "fastest_reaction_by_r²SCAN+rVV10_at_250_C": {"equation": "Ru(C₆H₆)(chd) → C₁₂H₁₃Ru* + H*, by C–H scission", "doubts": ["Some of these results are doubtful; see the notes after them."], "sort": "scission of one of its C–H bonds", "lengths_at_its_top_Å": {"C–H, parting": 1.69}, "reaction_energy_eV": {"r²SCAN+rVV10": 1.21, "rev-vdW-DF2": 1.72, "optB88-vdW": 1.53, "spread": "0.51 eV (42%)"}, "vibrations": "estimated", "log10_prefactor_per_second_at_250_C": 11.0, "notes_on_the_results": {"doubts": ["By r²SCAN+rVV10 at 250 °C its H could return within a second, so its rate holds only if that H is carried off."]}}}, "SiOCH": "The cell holds one molecule, so this is the clean surface."}, "comparison": {"about": "These are calculated steps on ideal slabs, and no forecast of whether or where a film grows, even where the methods agree. A rule that we built on such steps called 22 of 50 published cases of selective deposition rightly (44%), where always saying “no selectivity” gets 25. What follows comes from the same states as the rates above. The precursor's uptake is how often an empty site gains it for at least a second. Where the bound molecule stays that long, every collision is assumed to count, less any that a calculated saddle before that state turns back. Otherwise it's the collisions times the chance of its likeliest reaction that leaves its central atom there. It has a range where a product can fall back or carry that atom off, or where the whole molecule, if it ignored its neighbours, would fill most sites but leaves within a second, as the further step that uses that state up takes a second or no time. Where r²SCAN+rVV10 has a by-product leave within that second, its calculated exit is the further step, and gives no range. By our own criterion the inhibitor stays where a lone molecule takes the layer's form within 100 s at 100 Pa, and then can't return to the gas within a second. A form that loses an H to a metal, or an acidic one to a bare metallic nitride's N or a metal's adsorbed O (whose hop to the metal is assumed), stays instead unless it's over 0.2 eV uphill in free energy, with that H adsorbed or gone as H₂ at 0.1 Pa, and always where we lack the H's energy. The layer is then taken to be complete, unless heat removes one of its molecules, or takes one over the top of a scission on a metal (other than a β hydrogen's), within a second, which may only thin it, and the precursor then has no rate. Nor has it where a form that wouldn't last crosses such a top, or loses one of two fragments other than H, sooner than it returns to the gas. Otherwise, where no form stays the surface is taken to be clean, though a few molecules may still break there, and where only another form does, whose layer wasn't calculated, the precursor has no rate. A layer is full by our own cut-off on what a further molecule gains, and a missing molecule's site is as it was before the inhibitor came. Further bonds, cross-links and reactions of a molecule's leftover ligands are left out, and only a few sorts of loss were searched. A form that has given off a by-product is assumed not to return, though on a hydroxylated oxide it might, by taking a neighbouring OH's proton.", "the_inhibitor's_fate": {"Ru(0001)": {"note": "These leave out a possible way of decomposing, which wasn't searched.", "r²SCAN+rVV10": ["stays", "stays", "stays"], "rev-vdW-DF2": ["stays", "stays", "stays"], "optB88-vdW": ["stays", "stays", "stays"]}, "SiOCH": {"note": "These leave out its decomposition, which has no calculated rate.", "r²SCAN+rVV10": ["stays", "stays", "stays"], "rev-vdW-DF2": ["stays", "stays", "stays"], "optB88-vdW": ["stays", "stays", "stays"], "HSE06-D3(BJ)": ["stays", "stays", "stays"], "ωB97M-V": ["stays", "stays", "stays"]}}, "log10_of_the_precursor's_uptake_on_Ru(0001)_over_that_on_SiOCH": {"without the inhibitor": {"r²SCAN+rVV10": ["9.9 to 12.4", "9.2 to 13.8", "8.8 to 14.7"], "rev-vdW-DF2": ["11.1 to 14.4", "10.2 to 15.4", "9.6 to 16.1"], "optB88-vdW": ["7.2 to 10.0", "7.1 to 11.8", "6.9 to 13.1"], "spread": [4.4, 3.6, 3.0]}}, "at_250_C": {"the inhibitor": "By r²SCAN+rVV10, on Ru(0001) the inhibitor stays, and on SiOCH it stays. On Ru(0001) the layer may decompose far sooner than calculated, by a scission that wasn't searched. On SiOCH the layer that we call full hides only 12% of the face, not counting any groups of the face's own. On SiOCH no rate is given for the layer's loss by heat. The film's own surface is like Ru(0001), so in this model further doses of the inhibitor would fare on the film as they do there.", "without the inhibitor": "By r²SCAN+rVV10, on Ru(0001) the precursor binds by 4.0 eV and stays, and is assumed to be taken up at every collision, which is an upper limit, as any barrier on its way in is left out. On Ru(0001) its bound state already has a bond far longer than in the gas, and so is partly reacted. On SiOCH the precursor is taken up by reacting (O–H* + Ru(C₆H₆)(chd) → O–Ru(C₆H₆)(chd·H)*), at about 10^-10 s⁻¹, or at about 10^-5 s⁻¹ if that product, which can fall back, is used up at once. On SiOCH that reaction may have an easier way than the one that is given, so the rate may be too low. Its calculated uptake is at least tenfold faster on Ru(0001) by all 3 methods."}}, "run_times": {"about": "Measured hours of all the calculations that this pair draws on, most of which other records share. A card is a GPU.", "programs": ["dft", "dft", "PET-MAD-S 1.6.0", "dft-python", "simple-dftd3 1.7"], "r²SCAN+rVV10": {"core_hours": 2174.45, "card_hours": 1.27}, "rev-vdW-DF2": {"core_hours": 257.86}, "optB88-vdW": {"core_hours": 249.93}, "HSE06-D3(BJ)": {"core_hours": 18.39, "card_hours": 0.16}, "ωB97M-V": {"core_hours": 88.18, "card_hours": 0.35}, "searches, and other runs": {"core_hours": 892.14, "card_hours": 0.34}}}